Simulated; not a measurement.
{"formula": "CsKPtSe2", "space_group": "Imm2", "property": "Bader charges", "method": {"name": "r²SCAN+rVV10, with Bader's analysis of the density", "program": "our DFT code", "known_error": "In our tests on over 100 crystals, our DFT code's and VASP's mean charges of an element differed by 0.01 e in the median, and by about 0.3 e at most, in perchlorates, where our DFT code's match a calculation with all the electrons."}, "notes": ["A Bader charge is not an oxidation state: in a salt it's usually smaller, and in an alloy it also counts how the atoms share the space.", "Our own script averages the atoms' charges, and gives any maximum of the density on a bond between two like atoms of a non-metal or metalloid to those atoms.", "The values leave out spin–orbit coupling.", "The remaining notes are on the crystal's structure and ground state.", "The gap in r²SCAN+rVV10 is typically 20 to 30% too narrow, by our tests."], "structure": {"cell": {"a": 3.792, "b": 7.657, "c": 10.147}, "sites": [["Cs", "2a", 0, 0, 0], ["K", "2a", 0, 0, 0.3956], ["Pt", "2b", 0, 0.5, 0.1911], ["Se", "4d", 0, 0.2114, 0.6912]], "relaxed_in": "r²SCAN+rVV10", "starting_structure": "a calculated one from the Open Quantum Materials Database"}, "values": {"mean_charges_e": {"Cs": 0.74, "K": 0.81, "Pt": -0.16, "Se": -0.7}, "mean_basin_volumes_Å3": {"Cs": 34.1, "K": 23.0, "Pt": 25.8, "Se": 32.2}}, "ground_state": {"method": "r²SCAN+rVV10", "program": "our DFT code", "energy_above_hull_meV_per_atom": 27, "magnetic_order": "none"}, "run_times": {"this_property": ["Our DFT code, r²SCAN+rVV10 single point with Bader charges (5 atoms, 288 k-points): 37 s on 4 vCPUs (Intel Xeon)."]}}